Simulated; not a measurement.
{"formula": "Mn3PdN", "space_group": "Pm-3m", "property": "pair of antisites", "of": {"defect": "Mn and Pd on each other's sites", "charge": 0}, "method": {"name": "r²SCAN supercell, relaxed in a fixed cell", "program": "dft", "known_error": "It wasn't checked against measurement; in our tests larger cells changed it by up to 0.52 eV, and may change it by more where the two atoms aren't neighbours or leave their sites."}, "notes": ["Two nearby atoms of unlike elements, from among Mn and Pd, were exchanged in an antiferromagnetic supercell of 80 atoms that repeats every 11.2 Å, and all atoms were relaxed in the fixed cell.", "The remaining notes are on the crystal's structure and ground state.", "r²SCAN can give a metal moments that are too large, or that the real one lacks, and can choose the wrong order.", "r²SCAN's large moments on Mn made several metals' volumes over 5% too large in our tests."], "caution": "The crystal's structure or ground state is in some doubt; see the notes after the results.", "values": {"energy_to_exchange_two_nearby_atoms_eV": 1.85}, "structure": {"cell": {"a": 3.98}, "sites": [["Mn", "3c", 0, 0.5, 0.5], ["Pd", "1a", 0, 0, 0], ["N", "1b", 0.5, 0.5, 0.5]], "relaxed_in": "r²SCAN", "starting_structure": "a measured one from the Crystallography Open Database"}, "ground_state": {"method": "r²SCAN", "program": "dft", "energy_above_hull_meV_per_atom": 0, "magnetic_order": "antiferromagnetic"}, "notes_on_the_results": {"notes": ["The cheapest pair is Mn–Pd (2.83 Å), whose exchange takes 1.85 eV.", "The mean distance to the atoms that were nearest to each site goes from 1.97 to 2.07 Å with Pd on Mn's site (2 N) and from 2.81 to 2.83 Å with Mn on Pd's site (11 Mn and 1 Pd).", "The exchanged atoms' moments: Mn +4.1 μB, against −3.1 on its own site. Each is counted in a sphere whose size follows the atom's shortest bond, so part of a change can come from that. It has a net moment of 8.30 μB.", "A learned potential (PET-OMat) gave DFT its first guesses, and found no other low minimum by pushing the atoms around this pair, leaving aside any in which it goes back. Also relaxed: Mn–Pd (2.77 Å), 0.08 eV higher; Mn–Pd (2.84 Å), 0.14 eV higher.", "The remaining notes are on the crystal's structure and ground state.", "In its magnetic order, a distortion strains the crystal by up to 1.2% and shifts atoms by up to 0.05 Å, which is averaged out in the structure that is given."]}, "run_times": {"this_property": ["The learned potential PET-OMat, relaxations of a supercell with an antisite pair (80 atoms, 3 defect positions): 42 s on 16 vCPUs (AMD EPYC).", "r²SCAN relaxation in a fixed cell, 6 runs (80 atoms, 16 k-points, spin-polarised): from 2.3 min (5 steps) to 3.2 min (4 steps) on 16 vCPUs (AMD EPYC), summing to 16 min.", "r²SCAN single point, 13 runs (spin-polarised): from 12 s (10 atoms, 1,000 k-points) to 7.9 min (80 atoms, 5×5×5 k-mesh) on 16 vCPUs (AMD EPYC), summing to 37 min.", "r²SCAN single point (10 atoms, 128 k-points, spin-polarised): 9 s on 4 vCPUs (AMD EPYC).", "Together these used 14 vCPU-hours.", "Its runs, timed or not, include those on the perfect crystal."]}}